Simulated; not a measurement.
{"title": "Diffusion of Fe through MoP, by Mo vacancies", "series": ["Fe in conducting borides, oxides and phosphides, on a metal's site", "Guests in MoP, on the Mo site"], "method": "Plane-wave PAW DFT in our DFT code, in a neutral periodic cell of the ideal crystal, of fixed size, at 0 K, with no zero-point energy or spin–orbit coupling. The learned potential PET-OMat-S 1.0 proposed starting structures, and gives none of the values. r²SCAN relaxed them with quicker settings: a 2×2×2 k-mesh, a smearing of 0.2 eV, coarser grids, larger cores for a host's late metals, and plane waves that fade out around 390 eV. r²SCAN's energies are single points at those structures, on a 5×5×5 mesh (interpolated from a coarser one) with that cutoff at 510 eV and a search for lower electronic and magnetic states, and are extrapolated from a smearing of 0.1 eV to none. PBEsol, RPBE and optB86b-vdW gave single points on the coarse mesh, with spin only where r²SCAN has moments and with those structures stretched to each one's own lattice, and take r²SCAN's correction for the mesh.", "search": "The potential found 7 forms and tried 47 paths between them. r²SCAN then made 9 relaxations, screened the saddles that could matter by single points, and made 6 climbing-image elastic bands, from bent starts. No saddle's vibrations were calculated. The search allows one vacancy, within 5.8 Å of the guest, and at most one host atom on a wrong site, so it leaves out clusters of vacancies. This is diffusion through the perfect lattice, while in a real film grain boundaries are often much faster.", "definitions": "The migration barrier is the highest saddle of the lowest path found on which the guest can travel without end, over the defect's lowest form. The pair has to travel as a whole, so the vacancy must also get round the guest, or leave it and come back. A binding energy is positive where the two attract. The activation energies are the highest saddle over the lone guest on its site, with and without the cost of making the vacancy, and hold at low temperature while few guests are paired. But where a vacancy costs less than the binding energy, most guests on these sites are paired in equilibrium, so the one with equilibrium vacancies counts from the pair, and equals the migration barrier. Clusters aren't allowed for. A guest that prefers another sort of site has to pay that difference too. A removed host atom goes to a reservoir at either of two limits. Each is where the host meets that pure element (body-centred cubic Mo; black P) or, if that comes first, where the other element's vacancies cost nothing. Each method has its own limits, which are named as in r²SCAN. These are outer bounds, which ignore antisites, the host's other compounds and any that the guest would form. A relaxation volume is by how much the defect would swell the crystal at a fixed shape (which the bulk modulus also assumes), and directions are on the conventional cell's three axes.", "known_errors": "Against measurements, the main method's activation energies with equilibrium vacancies, taken at a pure element's chemical potential or midway between the two and not at these records' narrower limits, were 51% off on average (2.25 eV, and at worst 101% too high, for Mo in MoSi₂) for 10 cases in TiC, ZrC, NbC, NiAl, MoSi₂, TiSi₂, CoSi₂ and TiN, and 9 were too high. That misses our mark for the values. The other functionals erred alike. The cell's size and the search's limits explain a part. The rest, which wasn't tested, is probably that real samples are off stoichiometry, and diffuse by clusters of defects or along boundaries. So diffusion in a real film may be many decades faster. The barrier wasn't checked apart from the other terms. In tests, a final mesh 1.6 times as dense moved 9 barriers by 0.01 eV on average (0.4% of their size, and 0.03 eV at most), and 21 vacancies' formation energies by 0.03 eV on average (1.4% of their size, and 0.13 eV at most). Cells of twice the size moved 14 barriers by 0.09 eV on average (3.0% of their size, and 0.39 eV at most), and 12 vacancies' formation energies by 0.07 eV on average (2.3% of their size, and 0.29 eV at most). VASP in our DFT code's place moved 7 barriers by 0.01 eV on average (0.3% of their size, and 0.02 eV at most), and 4 vacancies' formation energies by 0.01 eV on average (0.3% of their size, and 0.02 eV at most). The search can miss a lower path or form. Of 53 routes that a test searched again, twice as hard and with other potentials, 4 ended with a saddle or a resting form over 0.1 eV lower, and 2 with one that much higher, by up to 23% of the barrier. Binding energies are less sure in proportion. The denser mesh moved 7 of them by 0.03 eV on average (9% of their size, and 0.06 eV at most), and the larger cells moved 10 by 0.04 eV (10%, and 0.14 eV at most).", "host": {"name": "MoP", "structure": "WC type", "space_group": "P-6m2 (187)", "r²SCAN lattice constants, Å": [3.236, 3.236, 3.181], "r²SCAN bulk modulus, GPa": 233, "supercell": "128 sites, at least 12.73 Å from their images", "formation energy, eV per atom": {"r²SCAN": -0.71, "PBEsol": -0.76, "RPBE": -0.63, "optB86b-vdW": -0.69}, "r²SCAN mean Bader charges, e": {"Mo": 0.81, "P": -0.81}, "r²SCAN chemical potentials, in eV from the pure elements'": {"Mo-rich": {"Mo": 0.0, "P": -1.41}, "P-rich": {"Mo": -1.41, "P": 0.0}}}, "values": {"migration barrier, eV": {"r²SCAN": 3.82, "PBEsol": 3.9, "RPBE": 3.65, "optB86b-vdW": 3.77}, "vacancy's formation energy, eV": {"against pure Mo": {"r²SCAN": 2.31, "PBEsol": 2.41, "RPBE": 2.08, "optB86b-vdW": 2.24}, "Mo-rich": {"r²SCAN": 2.31, "PBEsol": 2.41, "RPBE": 2.08, "optB86b-vdW": 2.24}, "P-rich": {"r²SCAN": 0.9, "PBEsol": 0.88, "RPBE": 0.82, "optB86b-vdW": 0.87}}, "activation energy with equilibrium vacancies, eV": {"Mo-rich": {"r²SCAN": 6.06, "PBEsol": 6.26, "RPBE": 5.66, "optB86b-vdW": 5.95}, "P-rich": {"r²SCAN": 4.64, "PBEsol": 4.74, "RPBE": 4.41, "optB86b-vdW": 4.58}}, "binding energy of the lowest pair, eV": {"r²SCAN": 0.07, "PBEsol": 0.05, "RPBE": 0.06, "optB86b-vdW": 0.05}, "activation energy at a fixed concentration of vacancies, eV": {"r²SCAN": 3.75, "PBEsol": 3.85, "RPBE": 3.59, "optB86b-vdW": 3.71}, "r²SCAN binding energy of a pair 5.6 Å apart, eV": -0.01, "the path's highest hop that moves the guest": {"in which": "the guest moves 3.25 Å", "its top over the lowest pair, eV": {"r²SCAN": 1.47, "PBEsol": 1.9, "RPBE": 1.61, "optB86b-vdW": 1.75}}, "directions": "That barrier is for travel within the (0 0 1) plane or any equivalent. A vacancy that goes further than 5.8 Å from the guest wasn't tried, and might open more directions at that barrier.", "migration barrier in all three dimensions (an upper bound), eV": {"r²SCAN": 5.22, "PBEsol": 5.52, "RPBE": 4.96, "optB86b-vdW": 5.28}, "agreement": "r²SCAN, PBEsol, RPBE and optB86b-vdW put the migration barrier from 3.65 to 3.90 eV, a spread of 7% of r²SCAN's value."}, "rates": {"about": "Each is log₁₀ of a rate in s⁻¹, as ν exp(−E/kT) with that functional's energy. ν is 8 THz, the frequency in a sine-shaped well of the limiting hop's r²SCAN height, length and mass. That leaves out the entropy and the number of equivalent hops, which can add two or more decades, and an error of 0.1 eV is 0.75 decades at 400 °C.", "one pair's passages over the highest saddle": {"100 °C": {"r²SCAN": -38.6, "PBEsol": -39.8, "RPBE": -36.4, "optB86b-vdW": -38.0}, "400 °C": {"r²SCAN": -15.7, "PBEsol": -16.3, "RPBE": -14.4, "optB86b-vdW": -15.3}, "800 °C": {"r²SCAN": -5.0, "PBEsol": -5.4, "RPBE": -4.2, "optB86b-vdW": -4.8}}}, "the lowest form, in r²SCAN": {"form": "The guest is on a site of Mo, 0.02 Å from its centre. Empty site: Mo (3.2 Å from the guest).", "guest's nearest atoms' distances, Å": {"P": [2.4, 2.4, 2.41, 2.41, 2.46, 2.46]}, "guest's Bader charge, e": 0.62, "guest's Bader volume, Å³": 10.8, "guest's moment, μB": 2.26, "relaxation volume, Å³": -5.1, "atoms around the guest (x y z from it, Å)": "P 0.03 1.83 -1.56; P 0.03 1.83 1.56; P -1.58 -0.90 1.58; P -1.58 -0.90 -1.58; P 1.63 -0.91 1.60; P 1.63 -0.91 -1.60; Mo 0.01 0.01 -3.18; Mo 0.01 0.01 3.18; Mo -1.62 -2.78 0.00; Mo 1.62 -2.78 0.00; Mo -3.24 0.02 0.00; Mo -1.61 2.82 0.00; Mo 1.63 2.84 0.00"}, "the highest saddle, in r²SCAN": {"on a hop in which": "an atom of Mo moves 1.71 Å", "that atom's nearest atoms' distances, Å": {"P": [2.34, 2.35, 2.49, 2.5, 2.83, 2.84], "Fe": [2.58]}, "guest's nearest atoms' distances, Å": {"P": [2.32, 2.32, 2.46, 2.46, 2.5, 2.5], "Mo": [2.58]}, "guest's Bader charge, e": 0.52, "guest's Bader volume, Å³": 10.3, "guest's moment, μB": 2.12, "relaxation volume, Å³": 0.1, "guest's moment in the other methods, μB": {"PBEsol": 1.11, "RPBE": 1.56, "optB86b-vdW": 1.3}, "atoms around the guest (x y z from it, Å)": "P -1.46 -0.83 -1.60; P -1.46 -0.84 1.61; P 0.24 1.93 -1.51; P 0.24 1.92 1.52; P 1.71 -0.87 -1.60; P 1.71 -0.87 1.61; Mo 2.41 0.91 -0.01; Mo -1.47 -2.71 0.00; Mo -3.09 0.09 0.00; Mo 0.14 0.09 -3.18; Mo 0.14 0.09 3.19; Mo -1.45 2.90 0.00; Mo 1.77 -2.74 0.00"}, "path": {"about": "Energies here are r²SCAN's with the quicker settings, over form A, which is the lowest with the final ones. These hops can be repeated without end, and each round advances the guest by 2.8 Å along [2 1 0] on average.", "forms": {"A": {"energy, eV": 0.0, "form": "The guest is on a site of Mo, 0.02 Å from its centre. Empty site: Mo (3.2 Å from the guest)."}, "B": {"energy, eV": 3.59, "form": "The guest is on a site of Mo, 0.11 Å from its centre. Empty or shared sites: Mo (3.3 Å from the guest), Mo (3.3 Å from the guest). An atom of Mo (3.3 Å from the guest) lies off the sites, 2.27 Å from an atom of P."}, "C": {"energy, eV": 3.41, "form": "The guest is on a site of Mo, 0.28 Å from its centre. Empty or shared sites: Mo (3.5 Å from the guest), Mo (3.5 Å from the guest). An atom of Mo (2.6 Å from the guest) lies off the sites, 2.31 Å from an atom of P."}}, "hops": [{"from": "A", "to": "B", "in which": "an atom of Mo moves 1.66 Å", "top, eV": 3.69}, {"from": "B", "to": "A", "in which": "an atom of Mo moves 1.66 Å", "top, eV": 3.69}, {"from": "A", "to": "C", "in which": "an atom of Mo moves 1.71 Å", "top, eV": 3.76}, {"from": "C", "to": "A", "in which": "an atom of Mo moves 1.71 Å", "top, eV": 3.76}, {"from": "A", "to": "A", "in which": "the guest moves 3.25 Å", "top, eV": 1.43}]}, "run_times": ["r²SCAN relaxation of the perfect supercell, in our DFT code (128 atoms): 72 s on 16 vCPUs (AMD EPYC).", "r²SCAN single points at the full cutoff, on the fine mesh with a search for lower electronic states, and on the coarse mesh, in our DFT code, 2 runs (127 to 128 atoms): 677 to 752 s each on 32 vCPUs (AMD EPYC, Intel Xeon).", "single points in PBEsol, RPBE, optB86b-vdW, in our DFT code, 2 runs (127 to 128 atoms): 241 to 253 s each on 8 vCPUs (AMD EPYC, Intel Xeon).", "relaxations of a reference crystal or molecule in each functional, in our DFT code, 8 runs (1 to 8 atoms): 6 to 78 s each on 8 vCPUs (AMD EPYC).", "a search for forms and paths with the learned potential PET-OMat-S 1.0, which only proposes structures (127 atoms): 277 s on 8 vCPUs (Intel Xeon).", "a stretch of the search for the lowest path, which is many r²SCAN relaxations and elastic bands, in our DFT code (127 atoms): 561 s on one H100.", "r²SCAN single points at the full cutoff, on the fine mesh with a search for lower electronic states, and on the coarse mesh, in our DFT code, 8 runs (127 to 128 atoms): 34 to 89 s each on one H100.", "single points in PBEsol, RPBE, optB86b-vdW, in our DFT code, 2 runs (127 to 128 atoms): 31 to 213 s each on one H100.", "a search for single sites' forms with the learned potential PET-OMat-S 1.0, which only proposes structures, 2 runs (127 to 128 atoms): 81 to 412 s each on 4 vCPUs (AMD EPYC).", "r²SCAN relaxations of one site, in our DFT code, 2 runs (127 to 128 atoms): 73 to 497 s each on 8 vCPUs (AMD EPYC, AMD EPYC 9755)."]}